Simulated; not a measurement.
{"film": "hydrogenated amorphous silicon carbonitride (SiCN:H) with 21% H", "guest": "Ta", "charge": "+1", "method": "Plane-wave PAW DFT in our DFT code, at Γ, in fixed periodic cells with one added atom of the guest. Many starts were proposed by a learned potential, and r²SCAN found every structure here, with a cutoff of 330 eV, coarse grids and a held total spin. Energies are single points at those structures, with a free spin and the program's search for lower electronic states, in r²SCAN, r²SCAN+rVV10 and PBEsol at 570 eV, and in HSE06 and DD-PBE0 at 510 eV. (The cutoffs are smooth, and the program's warnings quote their upper ends, 10% higher.) Another method may prefer another site, spin or path than r²SCAN's. DD-PBE0 is PBE0 with 1/ε∞ of exact exchange, here 0.23. A full shell with a wide gap was tested for a magnetic state only in r²SCAN. There is no spin–orbit coupling, and no thermal or zero-point term. A cell's highest filled and lowest empty Kohn–Sham levels are given where they lie at the guest, shifted for its images, which can put them outside the gap.", "cells": "The film is modelled by 5 periodic cells, with no surface, which were chosen from 12 for a low energy and a wide gap. Each was built from chosen groups, with no dangling bond, by Wooten, Winer and Weaire's bond switching on our own rough springs, at a chosen 2.35 g/cm³, so its chemistry is assumed, and a deposited film has more defects. The learned potential PET-MAD-S 1.6 then relaxed each, with or without a brief anneal, and kept whichever of 60 or more local disturbances lowered it, and r²SCAN+rVV10 relaxed it to zero stress. This record uses 2 of them. Once relaxed, the first has one twofold N.", "check_against_measurements": "This film and charge haven't been checked. In the method's main check, which it missed, singly charged ions' barriers in SiO₂ and As₂Se₃ were about a quarter too low. Six looser comparisons were from 56% too low to 31% too high, and four disputed or doubtful measurements were missed by factors of 2 to 9.", "known_errors": "Cells' barriers scatter by a median 21% of their mean. A missed chain leaves a barrier too high, and a missed site too low. Searched twice as hard from another seed, 11 barriers under 2.8 eV moved by a mean of 7% (37% at worst). Higher ones are usually too high: 11 moved by a mean of 12% (39% at worst), mostly downwards. The RPA, at r²SCAN's structures, differed from 113 full shells' barriers by a mean of 4%, and VASP's r²SCAN from 14 barriers by 1%. In cells four times as large, 9 barriers at charge +1 moved by a mean of 1.4%, and 3 other saddles weren't found again. Real films have rarer and deeper traps, and other defects, than a few small cells do.", "film_alone": {"atoms_in_a_cell": {"Si": 46, "N": 32, "C": 26, "H": 28}, "density_g_per_cm3": 2.51, "r²SCAN_permittivity_at_Γ_as_a_median_of_three_cells": {"static": 7.48, "optical": 4.29}, "gap_at_Γ_eV": {"r²SCAN": 3.16, "r²SCAN+rVV10": 3.14, "PBEsol": 2.68, "HSE06": 3.91, "DD-PBE0": 4.5}, "flaws_summed_over_these_cells": {"N with 2 bonds": 1, "C with 5 bonds": 1, "Si with 5 bonds": 1, "N with 4 bonds": 1}}, "definitions": "A cell's barrier is the highest top on the lowest chain of hops found that takes the guest from its lowest site to a site at least 10 Å away, and counts from the lowest site. The search, in r²SCAN, pulled the guest from the low sites in many directions, ran elastic bands between some of them, converged the saddles that mattered, and relaxed to both sides of each. The other methods were run only at the first site and r²SCAN's one or two highest tops, so they can miss their own highest. It's that atom's own barrier, with no field and no other defect. The charge is the whole cell's, and the barrier has no correction for its images. The film's strain energy is that of its atoms as they stand, with the guest taken away, over the untouched film. Its lasting change compares the last site with the first, each emptied and relaxed. Two of the film's atoms count as bonded up to 0.33 Å over their covalent radii's sum, unless both are Si, Ge, B or P and they share two or more N, O or C neighbours. A bond is listed as broken or made only if their distance also changes by over 0.5 Å, and a metal's contacts with metals, Si or Ge aren't listed.", "this_charge's_mean_energy_over_the_stablest_at_mid-gap_eV": {"HSE06": 0.54}, "methods_spread_percent_of_r²SCAN's": 7, "methods_agree_on_the_cells'_order": true, "by_cell": {"cell 1": {"search": "454 pulls (174 of them drawing together atoms of the film that had lost a bond) and 16 bands met 228 sites and 27 converged saddles, in 22,224 force calls, of which the last 7,532 gained little or nothing.", "r²SCAN": {"lowest_site": {"film's_bonds_changed": {"broken": {"Si–N": 4, "Si–C": 6, "C–H": 1}, "made": {"Si–N": 3, "Si–C": 4, "Si–Si": 2, "Si–H": 2}}, "neighbours_Å": "H 1.91, N 1.99, N 2.02, C 2.19, C 2.22, N 2.25, N 2.46", "cell's_moment_μB": 0, "highest_filled_level": {"over_the_film's_valence_edge_eV": -0.2, "share_on_the_guest": 0.03}, "lowest_empty_level": {"over_the_film's_valence_edge_eV": 2.1, "share_on_the_guest": 0.47}, "film's_strain_energy_eV": 6.3, "atoms_within_3.6_Å_of_the_guest_xyz": "H -1.55 -0.57 0.97; N 0.37 1.93 -0.36; N 0.46 -0.10 1.97; C -1.97 0.76 -0.60; C 1.85 -0.48 -1.11; N -0.63 -1.32 -1.71; N 0.54 -2.36 0.44; Si -1.16 2.34 -0.98; Si -1.07 -0.63 2.52; Si 0.78 -0.81 -2.60; Si -0.72 -2.78 -0.75; Si -2.51 -0.71 -1.57; Si 2.17 -2.18 -0.38; Si 1.53 2.91 0.38; Si 1.46 1.04 2.83; C -2.48 -2.42 -0.34; Si -2.68 -1.83 1.34"}, "highest_top": {"distance_from_the_lowest_site_Å": 4.3, "film's_bonds_changed_since_then": {"broken": {"Si–C": 1, "Si–H": 3, "Si–N": 1}, "made": {"Si–N": 1, "Si–C": 1, "C–H": 1}}, "neighbours_Å": "H 1.73, H 1.96, N 1.98, H 2.17, N 2.19, N 2.31", "cell's_moment_μB": 0, "lowest_empty_level": {"over_the_film's_valence_edge_eV": 1.04, "share_on_the_guest": 0.46}, "film's_strain_energy_eV": 6.73, "atoms_within_3.6_Å_of_the_guest_xyz": "H 0.27 1.43 0.94; H 1.16 0.03 1.58; N -0.03 0.94 -1.74; H -1.10 0.68 1.74; N 0.23 -2.11 0.57; N -1.84 -0.97 -1.00; Si 1.28 1.88 -1.05; Si 1.19 -1.48 1.93; C -2.20 0.61 1.48; Si -2.90 0.31 -0.35; Si -1.83 -2.37 0.07; H 3.12 0.03 0.34; N 3.07 -0.76 -0.30; H -0.24 3.21 0.16; Si -1.47 1.34 -2.65; H -2.43 1.66 1.68; C 0.31 3.46 -0.75; N -2.82 1.50 -1.56"}, "hops": [{"top_eV": 4.08, "neighbours_at_the_top_Å": "H 1.72, N 1.99, C 2.07, N 2.20, N 2.35, N 2.60", "next_site_eV": 0.48, "neighbours_there_Å": "C 2.04, N 2.05, N 2.08, H 2.14, N 2.20, N 2.45, Si 2.95", "guest_moves_Å": 0.4, "film's_largest_move_Å": 3.5, "lesser_sites_passed": 2}, {"neighbours_at_the_top_Å": "H 1.73, H 1.96, N 1.98, H 2.17, N 2.19, N 2.31", "next_site_eV": 2.89, "neighbours_there_Å": "N 1.95, C 2.00, N 2.03, N 2.03, N 2.47", "guest_moves_Å": 2.5, "film's_largest_move_Å": 1.3, "lesser_sites_passed": 4}, {"top_eV": 4.43, "neighbours_at_the_top_Å": "H 1.75, N 1.93, N 2.08, N 2.21, N 2.35, C 2.67", "next_site_eV": 3.02, "neighbours_there_Å": "H 1.76, N 2.04, N 2.04, H 2.11, N 2.21, N 2.27, Si 2.52", "guest_moves_Å": 1.5, "film's_largest_move_Å": 1.8, "lesser_sites_passed": 2}, {"top_eV": 5.63, "neighbours_at_the_top_Å": "H 1.77, H 1.94, N 2.14, N 2.23, N 2.38, Si 2.39, N 2.40, C 2.43, N 2.51", "next_site_eV": 2.93, "neighbours_there_Å": "H 1.80, H 1.83, N 2.04, N 2.12, N 2.16, C 2.37, Si 2.38, N 2.93", "guest_moves_Å": 1.8, "film's_largest_move_Å": 1.8}, {"top_eV": 6.47, "neighbours_at_the_top_Å": "H 1.75, H 1.78, N 2.08, H 2.08, H 2.19, N 2.25, Si 2.54", "next_site_eV": 2.98, "neighbours_there_Å": "H 1.80, H 1.85, N 1.94, N 2.02, C 2.05, N 2.53", "guest_moves_Å": 3.5, "film's_largest_move_Å": 5.4, "lesser_sites_passed": 8}, {"top_eV": 5.85, "top_is": "the highest point of a pull or a band, as no saddle converged", "neighbours_at_the_top_Å": "H 1.79, H 1.89, N 2.03, C 2.07, C 2.09", "next_site_eV": 3.25, "neighbours_there_Å": "H 1.77, H 1.94, N 1.96, N 2.10, N 2.23, H 2.36, N 2.83, C 2.88", "guest_moves_Å": 2.9, "film's_largest_move_Å": 1.5, "lesser_sites_passed": 1}], "film's_bonds_changed_at_the_end": {"broken": {"Si–N": 2, "Si–H": 5, "Si–C": 1, "Si–Si": 1, "C–H": 1}, "made": {"Si–C": 2, "Si–N": 3, "Si–Si": 1, "Si–H": 2, "C–H": 2}}, "lasting_change_in_the_film_eV": 0.12}}, "cell 2": {"search": "5 paths that a learned potential proposed, 576 pulls (232 of them drawing together atoms of the film that had lost a bond) and 28 bands met 385 sites and 46 converged saddles, in 32,617 force calls, of which the last 6,933 gained little or nothing.", "r²SCAN": {"lowest_site": {"film's_bonds_changed": {"broken": {"Si–C": 2, "Si–N": 5, "C–H": 1}, "made": {"Si–N": 2, "Si–Si": 1, "Si–C": 1, "C–H": 1}}, "neighbours_Å": "N 2.07, N 2.12, C 2.20, N 2.28, Si 2.62", "cell's_moment_μB": 0, "lowest_empty_level": {"over_the_film's_valence_edge_eV": 1.62, "share_on_the_guest": 0.53}, "film's_strain_energy_eV": 8.09, "atoms_within_3.6_Å_of_the_guest_xyz": "N 0.51 -1.01 -1.73; N -0.56 1.28 -1.59; C -0.48 1.67 1.35; N -0.08 -1.72 1.50; H 0.47 1.50 1.90; Si 2.46 0.86 -0.27; Si 0.03 0.28 -2.88; H -2.52 -0.89 -1.28; H 2.33 2.30 0.03; Si 0.83 -3.16 0.85; C -3.30 -0.12 -1.30; Si 1.10 -2.66 -2.08; H -2.95 0.73 -1.86"}, "highest_top": {"distance_from_the_lowest_site_Å": 6.9, "film's_bonds_changed_since_then": {"broken": {"Si–N": 5, "Si–Si": 1, "Si–C": 1, "C–H": 1}, "made": {"Si–C": 2, "Si–N": 5, "C–H": 1}}, "neighbours_Å": "N 1.85, N 2.06, C 2.23, Si 2.33, Si 2.36, Si 2.40, N 2.69", "guest's_Bader_charge_e": 1.67, "cell's_moment_μB": 0, "highest_filled_level": {"over_the_film's_valence_edge_eV": -0.05, "share_on_the_guest": 0.23}, "lowest_empty_level": {"over_the_film's_valence_edge_eV": 1.98, "share_on_the_guest": 0.32}, "film's_strain_energy_eV": 9.9, "atoms_within_3.6_Å_of_the_guest_xyz": "N -1.44 1.05 -0.50; N 0.39 -0.46 -1.97; C 1.29 0.86 1.60; Si -0.10 -0.93 2.14; Si 0.10 1.27 -1.99; Si -1.69 -1.68 0.19; N 1.42 2.01 -1.08; N 0.56 -2.36 1.46; Si 1.36 2.52 0.63; Si -3.14 0.55 -0.07; H -2.37 0.45 -2.15; Si 3.09 0.16 1.33; H 2.94 -1.29 1.03; H -0.70 2.94 1.51; N -0.10 3.35 0.80; H -1.90 -1.56 -2.43; H -3.10 0.76 1.38; N -3.28 -1.25 -0.30; Si 1.22 -1.68 -2.89"}, "hops": [{"top_eV": 4.31, "top_is": "the highest point of a pull or a band, as no saddle converged", "neighbours_at_the_top_Å": "H 1.79, N 2.10, N 2.10, C 2.16, C 2.24", "next_site_eV": 2.08, "neighbours_there_Å": "H 1.78, C 2.17, C 2.19, N 2.24, N 2.32, Si 2.55", "guest_moves_Å": 1.0, "film's_largest_move_Å": 1.8, "lesser_sites_passed": 4}, {"top_eV": 5.14, "neighbours_at_the_top_Å": "N 2.00, C 2.11, Si 2.42, N 2.96", "next_site_eV": 2.12, "neighbours_there_Å": "C 2.11, N 2.14, N 2.34, C 2.40, H 2.40, Si 2.42, Si 2.79", "guest_moves_Å": 2.9, "film's_largest_move_Å": 2.5, "lesser_sites_passed": 6}, {"top_eV": 5.32, "top_is": "the highest point of a pull or a band, as no saddle converged", "neighbours_at_the_top_Å": "N 2.02, C 2.06, Si 2.42, Si 2.43, C 2.58", "next_site_eV": 2.81, "neighbours_there_Å": "C 1.97, H 1.99, N 2.14, N 2.32, C 2.37, Si 2.47", "guest_moves_Å": 0.2, "film's_largest_move_Å": 2.5}, {"top_eV": 6.02, "neighbours_at_the_top_Å": "H 1.76, H 1.82, N 2.34, Si 2.53", "next_site_eV": 3.36, "neighbours_there_Å": "H 1.77, N 1.79, N 2.25, C 2.26, Si 2.50, N 2.71, N 2.82", "guest_moves_Å": 4.2, "film's_largest_move_Å": 2.4, "lesser_sites_passed": 10}, {"top_eV": 6.52, "top_is": "the highest point of a pull or a band, as no saddle converged", "neighbours_at_the_top_Å": "N 1.85, N 2.06, C 2.23, Si 2.33, Si 2.36, Si 2.40, N 2.69", "next_site_eV": 1.85, "neighbours_there_Å": "H 1.70, N 1.93, N 2.07, C 2.35, Si 2.78", "guest_moves_Å": 4.2, "film's_largest_move_Å": 2.3, "lesser_sites_passed": 5}, {"top_eV": 3.66, "neighbours_at_the_top_Å": "H 1.71, N 2.01, C 2.21, N 2.38, N 2.47", "next_site_eV": 3.63, "neighbours_there_Å": "H 1.72, N 2.12, C 2.22, C 2.23, N 2.37, N 2.95, C 2.98", "guest_moves_Å": 1.4, "film's_largest_move_Å": 0.8}], "film's_bonds_changed_at_the_end": {"broken": {"Si–N": 4, "Si–Si": 1, "Si–C": 2, "C–H": 2}, "made": {"Si–C": 2, "Si–N": 5, "Si–H": 1, "C–H": 1}}, "lasting_change_in_the_film_eV": -2.79}}}, "doubts": ["Some of these results are doubtful; see the notes after them."], "notes_on_the_results": {"doubts": ["At the lowest site in cell 1, the guest binds to or undoes a flaw of the cell's own (C with 5 bonds, N with 2 bonds), which may hold some of the charge, and may be rarer in a real film.", "The highest top in cell 2 is the highest point of a pull or a band, as no saddle converged, so it's rough.", "At the lowest site in cell 2, the guest binds to or undoes a flaw of the cell's own (N with 4 bonds, Si with 5 bonds), which may hold some of the charge, and may be rarer in a real film."]}, "run_times": ["further relaxations at one charge, in r²SCAN at the searches' cutoff, in our DFT code, 2 runs (133 atoms): 69 to 106 s each on one H100.", "a stretch of the search for hops, in r²SCAN at the searches' cutoff, in our DFT code, 4 runs (133 atoms): 356 to 3,209 s each on one H100.", "searches for saddles and their ends with a learned potential, and not DFT, 4 runs (133 atoms): 289 to 685 s each on one shared H100.", "single points in r²SCAN, with the search for lower states, in our DFT code, 8 runs (132 to 133 atoms): 124 to 1,927 s each on 8 vCPUs (AMD EPYC 9755).", "single points in r²SCAN, then r²SCAN+rVV10, then PBEsol, with the search for lower states, in our DFT code, 5 runs (133 atoms): 164 to 318 s each on 8 vCPUs (AMD EPYC 9755).", "single points in HSE06, then DD-PBE0, with the search for lower states, in our DFT code, 3 runs (133 atoms): 533 to 892 s each on 16 vCPUs (AMD EPYC 9755, Intel Xeon 6975P-C, Intel Xeon Platinum 8488C).", "relaxations of the film with the guest taken out, in r²SCAN at the searches' cutoff, in our DFT code, 2 runs (132 atoms): 243 to 307 s each on 4 vCPUs (AMD EPYC 9755).", "saddles from proposed paths, in r²SCAN at the searches' cutoff, in our DFT code (133 atoms): 254 s on one H100.", "bands that could complete a lower chain, in r²SCAN at the searches' cutoff, in our DFT code (133 atoms): 48 s on one H100.", "single points in HSE06, then DD-PBE0, with the search for lower states, in our DFT code, 2 runs (133 atoms): 34 to 35 s each on one H100."]}